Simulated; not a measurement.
{"formula": "GeTe", "space_group": "Cmcm", "property": "orbital make-up of the electronic states", "method": {"name": "r²SCAN+rVV10, with Löwdin's projections of the states", "program": "our DFT code", "known_error": "In our tests on 61 crystals, our DFT code and VASP agreed within 0.05 eV on a centre and 1 point on a share nine times in ten, but another choice of orbitals often changes a share by 10 to 60% of itself, and typically moves a centre by 0.1 eV, or by 0.3 for an early metal's d and 0.7 for a metal's p."}, "notes": ["Our DFT code projects the states on free atoms' orbitals, made orthogonal by Löwdin's method, and our own script averages over energy, so counts and shares are approximate.", "A shell's centre is the mean energy of the middle 80% of its filled states, over all its element's atoms, and its marks are the means around their 10% and 90% points. Its count includes its share of the bonds, so a formally empty shell has one too.", "Energies are from the valence-band top, and states are counted down to −17 eV. A shell may have gaps between its marks, so its centre is a mean and needn't be a level. Weight in a distant band can pull a mark far out, and the centre too.", "The shares of the highest filled and the lowest empty state are means over any states that are degenerate with them. Those within 0.3 eV can differ, since a flatter band nearby can outweigh that state.", "The rest of the states lies in shells that aren't named, such as most elements' outer s, or in no orbital, as between the atoms.", "These states are calculated without spin–orbit coupling, which would split Te 5p."], "caution": "The crystal's structure or ground state is in some doubt; see the notes after the results.", "structure": {"cell": {"a": 4.216, "b": 12.279, "c": 4.269}, "sites": [["Ge", "4c", 0, 0.1479, 0.25], ["Te", "4c", 0, 0.3675, 0.25]], "relaxed_in": "r²SCAN+rVV10", "starting_structure": "a calculated one from the Open Quantum Materials Database"}, "values": {"filled_shells": {"Ge 4s": {"electrons_per_atom": 1.9, "centre_eV": -7.56, "lower_mark_eV": -11.3, "upper_mark_eV": -1.7}, "Ge 4p": {"electrons_per_atom": 2.2, "centre_eV": null, "lower_mark_eV": null, "upper_mark_eV": -1.3}, "Te 5s": {"electrons_per_atom": 1.8, "centre_eV": -11.39, "lower_mark_eV": -13.0, "upper_mark_eV": -6.5}, "Te 5p": {"electrons_per_atom": 4.1, "centre_eV": -3.09, "lower_mark_eV": -7.2, "upper_mark_eV": -1.0}}, "shares_within_0.3_eV_of_the_valence_band_top_percent": {"Te 5p": 60, "Ge 4s": 24, "Ge 4p": 12, "Te 5s": 2, "the rest": 3}, "shares_within_0.3_eV_of_the_conduction_band_bottom_percent": {"Ge 4p": 87, "Te 5p": 5, "Te 5s": 4, "Ge 4s": 1, "the rest": 3}, "shares_of_the_highest_filled_state_percent": {"Te 5p": 65, "Ge 4s": 30, "Ge 4p": 3, "Te 5s": 1, "the rest": 2}, "shares_of_the_lowest_empty_state_percent": {"Ge 4p": 97, "Te 5p": 1, "the rest": 3}}, "ground_state": {"method": "r²SCAN+rVV10", "program": "our DFT code", "energy_above_hull_meV_per_atom": 83, "magnetic_order": "none"}, "notes_on_the_results": {"notes": ["Part of Ge 4p lies far down, among the s bands, which pull its lower mark down to −10.6 eV, and can pull its centre too, which comes out at −3.82 eV, so neither is given as a value.", "The remaining notes are on the crystal's structure and ground state.", "The crystal lies 83 meV per atom above another structure of this formula, one from Alexandria in space group R-3m.", "Another structure of this formula, one from the Materials Project in space group R3m, lies 58 meV per atom below the crystal.", "In r²SCAN+rVV10, a gap as narrow as this crystal's is often half the real one, or less."]}, "run_times": {"this_property": ["Our DFT code, r²SCAN+rVV10 single point with density of states (4 atoms, 448 k-points, 2,548-point k-mesh for the density of states): 12 s on 16 vCPUs (Intel Xeon)."]}}